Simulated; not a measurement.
{"formula": "Cu3Si", "space_group": "I4/mmm", "property": "relaxed structure and formation energy", "method": {"name": "r²SCAN", "program": "dft", "known_error": "On alloys and other crystals with few anions or none in our tests, it missed measured formation enthalpies by 0.05 eV per atom and volumes by 1.5% on average. Its competing phases and elements may have used one too. Put on one zero, their energies agreed within 0.13 meV per atom in nine of ten, but about one magnetic run in fifty ended in another state."}, "notes": ["A learned potential took the relaxation's first steps, and DFT finished it. No distortion of lower symmetry was looked for, except any that an order of spins or orbitals brings, so the crystal may be unstable against one.", "The hull is built from a list of measured and predicted phases of these elements, in the same method. Most of those were relaxed by a learned potential and then loosely by DFT, which in a few left the potential's cell as it was.", "In our tests the cohesive energies of 22 transition metals missed by 0.4 eV per atom on average, and a compound carries its elements' errors in proportion.", "The states at the Fermi level are averaged over about 0.1 eV.", "A label such as Cu1 counts that element's sites, in the structure's order.", "The formation energy is relative to fcc Cu and diamond Si."], "values": {"formation_energy_eV_per_atom": -0.04, "energy_above_hull_meV_per_atom": 36, "cohesive_energy_eV_per_atom": 4.13, "band_gap_eV": 0.0, "states_at_fermi_level_per_eV_per_atom": 0.29, "unenhanced_sommerfeld_coefficient_mJ_per_K2_per_mol_of_atoms": 0.68, "density_g_per_cm3": 7.82, "volume_Å3_per_atom": 11.61, "magnetic_order": "none", "dimensions_of_bonding": 3, "is_polar": false, "nearest_neighbours_Å": {"Cu–Cu": 2.52, "Cu–Si": 2.52}, "neighbours": {"Cu1": "8 Cu (4 at 2.52 and 4 at 2.54 Å) and 4 Si at 2.56 Å [cuboctahedron]", "Cu2": "4 Si at 2.52 Å and 8 Cu (4 at 2.54 and 4 at 2.56 Å) [cuboctahedron]", "Cu3": "8 Cu (4 at 2.52 and 4 at 2.56 Å) and 4 Si at 2.55 Å [cuboctahedron]", "Si": "12 Cu (4 at 2.52, 4 at 2.55 and 4 at 2.56 Å) [cuboctahedron]"}, "shortest_distances_of_other_pairs_Å": {"Si–Si": 3.6}, "lowest_mixture_of_other_formulas": [{"formula": "Cu4Si", "space_group": "P2_13", "share_of_atoms": 0.938, "formation_energy_eV_per_atom": -0.081, "structure_is_from": "our own calculations"}, {"formula": "Si", "share_of_atoms": 0.062}], "energy_above_that_mixture_meV_per_atom": 36}, "measured": ["Measured on Cu3Si (phase not stated): formation enthalpy -13.6 kJ/mol.", "Measured on Cu3Si (phase not stated): formation enthalpy -13.6 kJ/mol, or -0.0352 eV/atom."], "structure": {"cell": {"a": 3.599, "c": 14.343}, "sites": [["Cu", "4c", 0, 0.5, 0], ["Cu", "4d", 0, 0.5, 0.25], ["Cu", "4e", 0, 0, 0.1235], ["Si", "4e", 0, 0, 0.3733]], "relaxed_in": "r²SCAN", "before_relaxation": {"source": "a calculated one from the Alexandria database", "space_group": "I4/mmm", "cell": {"a": 3.651, "c": 14.465}, "sites": [["Cu", "4c", 0, 0.5, 0], ["Cu", "4d", 0, 0.5, 0.25], ["Cu", "4e", 0, 0, 0.1235], ["Si", "4e", 0, 0, 0.3733]]}}, "notes_on_the_results": {"notes": ["Another structure of this formula, one built by analogy in space group Pmmn, lies 24 meV per atom below the crystal. That structure has a formation energy of −0.063 eV per atom and 11.6 Å³ per atom, and is listed with 8 atoms in its primitive cell. On its own mesh of k-points, that structure's gap is zero in r²SCAN.", "No lower state came from starting with parallel spins."]}, "run_times": {"relaxation_and_ground_state": ["The learned potential PET-MAD, first guess at the structure, which DFT may not use (8 atoms): 10 s on 4 vCPUs (Intel Xeon).", "r²SCAN single point, 5 runs (8 atoms): from 8 s (100 k-points, spin-polarised) to 10 s (1,125 k-points) on 4 vCPUs (AMD EPYC), summing to 45 s.", "r²SCAN relaxation (8 atoms, 512 k-points, 5 steps): 11 s on 4 vCPUs (AMD EPYC).", "r²SCAN single point with band energies (8 atoms, 512 k-points, bands at 223 k-points): 16 s on 4 vCPUs (AMD EPYC).", "Together these used 5.5 vCPU-minutes."]}}